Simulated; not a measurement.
{"step": "Ru(Me-amd)2(CO)2* → Ru(CH3NC(CH2)NCH3)(Me-amd)(CO)2* + H*", "abbreviations": {"Me-amd": "N,N'-dimethylacetamidinate, C4H9N2"}, "face": "Ru(10-11)", "about": "Part of a network of reactions for the thermal atomic layer deposition of Ru on itself. The slab was cut from the crystal at rev-vdW-DF2's lattice (a = 2.711, c = 4.276 Å), and is 6.5 Å thick, with its lowest 50% of atoms held. In rev-vdW-DF2 its surface energy is 10% above that of the lowest face that was tried, (0001). In rev-vdW-DF2's tests of this slab with Cl, CO and an adatom, a finer k-mesh than the energies' moved an energy of adsorption by up to 0.02 eV (1.0%), a wider cell (where the site was the same) by 0.008 eV (0.4%), and more held layers by 0.09 eV (4.8%), where the percentages are of those energies' mean size.", "method": "Plane-wave PAW DFT in our DFT code. rev-vdW-DF2 made the structures and vibrations, from starts that learned potentials proposed, and r²SCAN+rVV10, optB88-vdW and RPBE are single points on those structures. optB88-vdW is close kin to rev-vdW-DF2, so their agreement shows little, and RPBE has no dispersion, so it binds large fragments too weakly. A star marks what is adsorbed. Each fragment is alone in its cell on a clean face, where a film that grows is crowded and rough. Energies are electronic, with no zero-point energy unless they say so. The slab is Ru96, with its lowest 48 atoms held, in a cell of 1.59 nm² by 25 Å, with a dipole correction. Its k-mesh is 2×2 shifted for structures and 2×2 shifted for energies, which are extrapolated from a Gaussian smearing of 0.2 eV. Each energy had a search for lower electronic states. rev-vdW-DF2's also tested for a magnet, and the other methods have spin only where it found one. Wavenumbers are with the slab held still, so by the reduced mass the stretch of a bond to one of its atoms is too low, by up to about half where that atom is much the lighter. Reactants and products are each at their lowest found, and apart, from runs that aren't among those timed here. For a metal complex that any cycle doses, a whole silane, H2, O2, O3 and N2O, that is only among the forms in which it lands from the gas. Free molecules and solids were relaxed in rev-vdW-DF2 too, in cells and meshes of their own, and each method has one cutoff for them and the slab. Atoms count as bonded within 1.22 times the sum of their covalent radii plus 0.1 Å, and hollows of different stacking aren't told apart.", "search": "The learned potential PET-MAD began 18 scans and 40 guesses with the bonds half made, and refined the lowest, which it also tried at 24 other places. Another learned potential climbed from 32 copies of the lowest tops. DFT tried 3 of the lowest paths, and a lower one may exist. Moves between sites and conformers are taken to be faster than the step. One calculator jumped between all these structures, which is the likely cause of any warning on its trajectory's energy.", "known_errors": ["Against 15 barriers of small molecules on Ru, Rh, Ir and NiAl, derived from measurements (three are those of functionals that match molecular beams, one of them RPBE), the mean absolute error was 0.41 eV (46% of the mean size) in rev-vdW-DF2, 0.50 (55%) in r²SCAN+rVV10, 0.35 (39%) in optB88-vdW and 0.16 (18%) in RPBE. On average rev-vdW-DF2 put the 7 from the gas 0.56 eV (77%) too low, the 5 splittings on the surface 0.29 eV (31%) too low and the 3 recombinations 0.28 eV (22%) too high. In rev-vdW-DF2, 29 differences between them of over 0.2 eV (0.87 on average) were 58% off, and 86% had the right sign. So rev-vdW-DF2 missed our pass mark (0.2 eV and 25%, with differences under 50% off and 85% right in sign). RPBE met it. Trends between faces are barely tested. No measured case had a halogen, a precursor or a large ligand, or was on Mo or a silicide.", "In all 26 whole reactions that were checked against tabulated enthalpies (of metal halides, carbonyls and RuO₄), all four methods put the way from the gaseous precursor to the film too far uphill, by a mean 1.6 to 1.9 eV a molecule (47% to 57% of the mean size). Their spread doesn't show this error, and how it's shared among the steps is unknown.", "A random 162 steps were searched again on PET-MAD alone, about three times as hard and from another seed. In rev-vdW-DF2 its top was over 0.1 eV lower (about 14% of a typical barrier) in 24, and that much higher in 11. Only 10 of the lower ones were converged saddles that lead to the products, and those were at most 0.5 eV lower.", "As a test of the program alone, VASP made r²SCAN+rVV10 single points on the same structures for 1099 steps of smaller fragments without spin. Its barriers differed from our DFT code's by a mean 0.004 eV (0.6% of their mean size), and by at most 0.03."], "outcome": "The top is a saddle that was converged on DFT's forces, with a negative curvature along its mode. DFT relaxations from its two sides gave the structures before and after it. Those could stop at 0.05 eV/Å, so either may be a shelf and no true minimum.", "top_above_the_reactants_eV": {"r²SCAN+rVV10": 0.27, "optB88-vdW": 0.41, "RPBE": 0.39}, "top_above_the_free_molecule_eV": {"r²SCAN+rVV10": -5.9, "optB88-vdW": -4.8, "RPBE": -0.91, "signs": "agree"}, "reaction_energy_eV": {"rev-vdW-DF2": -0.53, "r²SCAN+rVV10": -0.73, "optB88-vdW": -0.32, "RPBE": -0.1, "range": "0.63 eV, 150% of their mean size (0.41 eV without RPBE)", "signs": "agree"}, "rates": {"about": "By transition-state theory, at kT/h over the highest in free energy of the top and the two sides, with no tunnelling, diffusion or count of equivalent paths. Where two fragments meet, a constant is per site, and is to be multiplied by both coverages. The adsorbate's atoms vibrate harmonically on a rigid slab, with imaginary modes and those under 50 cm⁻¹ raised to that, which understates the entropy of what is loosely bound.", "°C": [200, 300, 400], "forward": {"rev-vdW-DF2_zero_point_change_to_the_top_eV": -0.14, "rev-vdW-DF2_prefactor_over_the_top_at_300_°C_per_s": "1.3e+13", "log10_rate_constant_per_s": {"rev-vdW-DF2": [11.3, 11.6, 11.9], "r²SCAN+rVV10": [11.7, 12.0, 12.2], "optB88-vdW": [10.2, 10.7, 11.1], "RPBE": [10.4, 10.9, 11.3], "range": [1.5, 1.3, 1.1], "range_without_RPBE": [1.5, 1.3, 1.1]}}, "backward": {"rev-vdW-DF2_zero_point_change_to_the_top_eV": -0.02, "rev-vdW-DF2_prefactor_over_the_top_at_300_°C_per_s": "1.4e+14", "log10_rate_constant_per_s": {"rev-vdW-DF2": [5.3, 6.9, 8.1], "r²SCAN+rVV10": [3.7, 5.6, 6.9], "optB88-vdW": [6.5, 7.9, 8.9], "RPBE": [9.0, 10.0, 10.7], "range": [5.3, 4.4, 3.8], "range_without_RPBE": [2.8, 2.3, 2.0]}}, "from_the_gas": {"about": "Of an ideal gas that is trapped at every collision, and then either leaves or takes this step, on 15 sites a nm².", "collisions_per_site_and_s_at_10_Pa": [4500.0, 4100.0, 3700.0], "log10_chance_per_collision": {"rev-vdW-DF2": [0.0, 0.0, 0.0], "r²SCAN+rVV10": [0.0, 0.0, 0.0], "optB88-vdW": [0.0, 0.0, 0.0], "RPBE": [-0.5, -2.3, -3.6], "range": [0.5, 2.3, 3.6], "range_without_RPBE": [0.0, 0.0, 0.0]}}}, "in_rev-vdW-DF2": {"apart": {"Ru(Me-amd)2(CO)2*": "Ru to 4 Ru; N to 1 Ru (×3); C to 1 Ru (×2); N to 2 Ru", "Ru(CH3NC(CH2)NCH3)(Me-amd)(CO)2*": "Ru to 4 Ru; C to 1 Ru (×3); N to 2 Ru (×2); N to 1 Ru (×2); C to 2 Ru", "H*": "H to 3 Ru"}, "along_the_path": {"before": {"eV_against_the_top_on_the_structures_mesh": -0.05, "parting_C8–H10_Å": 1.17, "bonded": "Ru to 4 Ru; N to 1 Ru (×3); C to 1 Ru (×3); H to 1 Ru; N to 2 Ru"}, "top": {"eV_against_the_top_on_the_structures_mesh": 0.0, "parting_C8–H10_Å": 1.4, "bonded": "Ru to 4 Ru; N to 1 Ru (×3); C to 1 Ru (×3); H to 1 Ru; N to 2 Ru"}, "after": {"eV_against_the_top_on_the_structures_mesh": -0.77, "parting_C8–H10_Å": 3.17, "bonded": "Ru to 4 Ru; N to 1 Ru (×3); C to 1 Ru (×3); H to 3 Ru; N to 2 Ru"}}, "at_the_top": {"bonds_to_the_slab_Å": {"Ru1–Ru(s)": [2.73, 2.81, 2.86, 2.89], "N6–Ru(s)": [2.09], "C7–Ru(s)": [2.23], "C8–Ru(s)": [2.28], "H10–Ru(s)": [1.76], "N12–Ru(s)": [2.08, 2.11], "N21–Ru(s)": [2.14], "N27–Ru(s)": [2.08], "C34–Ru(s)": [2.03]}, "own_bonds_Å": {"Ru1–N6": 2.13, "C2–N6": 1.47, "N6–C7": 1.43, "C7–C8": 1.47, "C8–H10": 1.4, "C7–N12": 1.44, "N12–C13": 1.48, "C17–N21": 1.46, "N21–C22": 1.31, "C22–C23": 1.51, "Ru1–N27": 2.17, "C22–N27": 1.41, "N27–C28": 1.48, "Ru1–C32": 1.87, "C32–O33": 1.17, "Ru1–C34": 2.0, "C34–O35": 1.21}, "bader_charge_e": -1.15, "bader_charges_e": {"Ru1": 0.66, "N6": -0.97, "C7": 0.54, "C8": -0.1, "N12": -0.98, "C13": 0.3, "C17": 0.3, "N21": -1.1, "C22": 0.95, "C23": 0.02, "N27": -1.0, "C28": 0.28, "C32": 0.84, "O33": -1.13, "C34": 0.65, "O35": -1.13}, "work_function_eV": {"clean": 5.2, "with_it": 4.08}, "d_band_centre_of_the_bonded_atoms_when_clean_eV": -1.38, "largest_move_of_a_slab_atom_Å": 0.2, "wavenumbers_cm-1": "710i 45 50 58 62 90 104 115 127 134 144 154 174 184 191 203 205 208 221 228 247 271 276 290 314 319 329 335 367 377 386 395 405 416 445 448 454 481 503 525 532 549 562 573 614 696 762 786 863 936 948 985 1006 1030 1050 1060 1070 1073 1078 1078 1081 1091 1105 1117 1124 1209 1229 1240 1348 1356 1370 1372 1377 1385 1401 1404 1405 1409 1415 1423 1427 1432 1438 1455 1528 1605 1618 1894 2713 2805 2856 2905 2920 2934 2940 2952 2966 2985 3001 3008 3011 3021 3022 3076 3094", "structure_Å": "Ru1 0.00 0.00 1.97; C2 3.01 -0.15 2.64; H3 2.76 -1.22 2.60; H4 4.05 -0.03 2.25; H5 3.00 0.18 3.69; N6 2.03 0.61 1.85; C7 2.30 2.01 1.70; C8 3.53 2.64 2.19; H9 3.38 3.65 2.59; H10 4.51 3.03 1.27; H11 4.18 2.03 2.82; N12 1.13 2.84 1.57; C13 0.62 3.40 2.84; H14 1.37 4.07 3.29; H15 -0.28 3.98 2.62; H16 0.38 2.59 3.55; C17 -3.21 3.50 2.60; H18 -3.12 3.49 3.70; H19 -4.27 3.70 2.35; H20 -2.62 4.33 2.20; N21 -2.79 2.25 1.96; C22 -2.56 1.21 2.71; C23 -2.76 1.24 4.20; H24 -2.48 0.29 4.67; H25 -2.14 2.02 4.66; H26 -3.81 1.45 4.45; N27 -2.16 -0.01 2.12; C28 -2.76 -1.21 2.75; H29 -2.51 -2.09 2.12; H30 -2.33 -1.43 3.74; H31 -3.85 -1.11 2.83; C32 0.17 -0.06 3.83; O33 0.29 -0.14 4.99; C34 0.32 -1.97 1.77; O35 0.55 -2.90 2.50; Ru(s) 1.87 0.30 -0.21; Ru(s) 0.10 -1.80 -0.25; Ru(s) -0.15 2.07 0.07; Ru(s) -1.95 -0.11 0.05; Ru(s) 3.58 2.42 -0.08; Ru(s) 1.55 4.20 0.05; Ru(s) -2.77 2.38 -0.18"}}, "notes": ["Whatever has over nine atoms other than H is in a wider cell than the rest. Each energy is taken against its own cell's clean slab."], "run_times": ["a search for a fragment's poses with the learned potential PET-MAD (131 atoms): 1,609 s on 16 vCPUs (AMD EPYC).", "a search for a step's saddles with the learned potential PET-MAD (131 atoms): 1,842 s on 16 vCPUs (AMD EPYC).", "rev-vdW-DF2 search for a saddle and its ends in our DFT code, with the learned potential PET-MAD choosing the steps, 2 runs (131 atoms): 1,562 to 1,719 s each on 16 vCPUs (AMD EPYC).", "rev-vdW-DF2 relaxation of a slab in our DFT code (96 atoms): 107 s on 16 vCPUs (Intel Xeon).", "rev-vdW-DF2 single point on a slab in our DFT code, with a search for lower electronic states, 3 runs (96 to 131 atoms): 45 to 739 s each on 16 vCPUs (AMD EPYC, Intel Xeon).", "r²SCAN+rVV10 single point on a slab in our DFT code, with a search for lower electronic states, 2 runs (96 to 131 atoms): 422 to 1,409 s each on 16 vCPUs (Intel Xeon).", "optB88-vdW single point on a slab in our DFT code, with a search for lower electronic states, 2 runs (96 to 131 atoms): 58 to 85 s each on 16 vCPUs (AMD EPYC, Intel Xeon).", "RPBE single point on a slab in our DFT code, with a search for lower electronic states, 2 runs (96 to 131 atoms): 39 to 90 s each on 16 vCPUs (AMD EPYC).", "searches for saddles and their ends with a learned potential, and not DFT (131 atoms): 17 s on one shared H100.", "rev-vdW-DF2 force constants of an adsorbate by finite differences in our DFT code, 6 runs (131 atoms): 1,523 to 3,094 s each on 16 vCPUs (AMD EPYC, Intel Xeon)."]}